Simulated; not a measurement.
{"property": "binding energies and charge levels of a defect pair", "host": "θ-Al₂O₃", "formula": "Al2O3", "space_group": "C2/m", "defect": "Ga on a site of Al next to a vacancy of Al", "symbol": "Ga_Al–v_Al", "method": "The defects' values and the gaps are calculated by DFT, and not measured. The main ones are the hybrid HSE06's, with PBE0's and r²SCAN's beside them where those were obtained. The program is the DFT code, a plane-wave PAW code, at 420 eV, with one mean-value k-point in each supercell. In every functional the cell is held at r²SCAN's lattice, and the host's sites and the distances between them are r²SCAN's. At each charge r²SCAN relaxed many starts in the small cell (sites, bonds made or broken, spins and random moves), and the best of those in the main cell. HSE06 then relaxed the best few at the charges that might be stable, with further starts where a carrier might settle on one atom. PBE0, whose gap is wider, relaxed HSE06's lowest states again. Charged cells have Kumagai and Oba's correction (Phys. Rev. B 89, 195205), by our own code, with the static permittivity. Band edges are the perfect crystal's in the same functional, a hybrid's from a coarse mesh plus r²SCAN's change to a fine one, and they aren't shifted to the measured gap. As a check of the size, r²SCAN's lowest structures were relaxed again in the large cell. There is no spin–orbit coupling, dispersion term or vibrational energy. Each run's spin is collinear and fixed. Open shells with no net spin were tried only on dangling bonds in a covalent crystal, or where some moments had turned over by themselves. Holes on separate anions were mostly tried only with parallel spins, so their net spin is undecided.", "known_error": "Against 60 measured levels of pairs, most of them in Si and none a deep one in an oxide, this method's HSE06 missed by 0.09 eV on average and by at most 0.42, so close levels or spins may be in the wrong order, and 14 of the 60 came out metastable or at or beyond a band's edge. Against 18 measured binding energies HSE06 missed by 0.21 eV on average and by at most 0.74, nearly always binding too strongly. Other functionals' values weren't checked against measurements. Levels in wide-gap oxides and nitrides are probably less sure, since they move with the share of exact exchange. The large cell moved about 95% of r²SCAN's levels and bindings by 0.09 eV or less, though it tends to move a layered host's further. Searching 61 defects again, with three times the random moves, found a lower state in HSE06 for 5 of them, by 0.2 to 0.5 eV, and at 7 of 183 stable charges.", "definitions": "The two parts are nearest neighbours of their kinds of site, and an interstitial lies beside its partner or on an atom beside it. A binding energy is the separate parts' energy less the pair's, so it's positive where they attract. At a fixed charge the parts share it in the cheapest way that their counted states allow, which may leave a hole (h⁺) or an electron (e⁻) to the crystal. At a given Fermi level each has its own stable charge, and electrons come and go at that level. A neutral defect is the lowest of its neutral state and its charged ones with their carriers given to the crystal, at the band's edge or self-trapped. Each charge has the lowest sites, shape and spin that were found for it, so a level may join states on unlike sites. Levels are thermodynamic. Stable charges, structures and unlabelled values are HSE06's. A level at or just beyond an edge is of a localised state, and may lie inside the real gap, above all where HSE06's is too narrow. Another functional's values are for the same charges, from its own valence band, and may lie outside its own gap. They're left out where no such state was obtained in it, or its lowest isn't counted. A state isn't counted if a carrier has over 30% of its weight spread on the far half of the atoms, so shallow, hydrogen-like levels are missing, and such a donor or acceptor shows as charged across the gap. Nor is one in which the host breaks down at an extreme charge, by joining its anions with more holes than the parts bring or by further atoms leaving their sites, though most that have a milder charge's shape do count, as do most pairs with v_O at +2. Such states weren't searched in full. A state's energy is its cell's less the perfect cell's, with its electrons exchanged at the valence band's top and no reservoir for its atoms. Its nearest atoms are in Å from its middle. An atom's moment is the spin in its share of the cell, which can be a neighbour's dangling bond's. A small v is a vacancy.", "notes_with_values_in_HSE06_unless_they_name_another_method": ["Some of these results are doubtful; see the notes after them."], "band_gap_eV": {"HSE06": 6.57, "PBE0": 7.32, "r2SCAN": 5.55}, "binding_energies": {"at_fixed_charge": [{"reaction": "Ga_Al(0) + v_Al(+1) → Ga_Al–v_Al(+1)", "binding_eV": {"HSE06": -0.69, "PBE0": -0.71}}, {"reaction": "Ga_Al(0) + v_Al(0) → Ga_Al–v_Al(0)", "binding_eV": {"HSE06": -0.17, "PBE0": -0.19, "r2SCAN": -0.19, "r2SCAN_in_the_large_cell": -0.17}}, {"reaction": "Ga_Al(0) + v_Al(-1) → Ga_Al–v_Al(-1)", "binding_eV": {"HSE06": -0.17, "PBE0": -0.19, "r2SCAN": -0.14, "r2SCAN_in_the_large_cell": -0.11}}, {"reaction": "Ga_Al(0) + v_Al(-2) → Ga_Al–v_Al(-2)", "binding_eV": {"HSE06": 0.14, "PBE0": 0.14, "r2SCAN": 0.14, "r2SCAN_in_the_large_cell": 0.14}}, {"reaction": "Ga_Al(0) + v_Al(-3) → Ga_Al–v_Al(-3)", "binding_eV": {"HSE06": 0.13, "PBE0": 0.13, "r2SCAN": 0.12, "r2SCAN_in_the_large_cell": 0.16}}], "by_fermi_level_in_HSE06": [{"fermi_level": "the valence band's top", "reaction": "Ga_Al(0) + v_Al(+2) + e⁻ → Ga_Al–v_Al(+1)", "doubt": "Undecided, since in HSE06 it would move by -0.4 eV with the rearranged states that aren't counted.", "binding_eV": {"HSE06": -0.77}}, {"fermi_level": "mid-gap", "reaction": "Ga_Al(0) + v_Al(-3) → Ga_Al–v_Al(-3)", "binding_eV": {"HSE06": 0.13}}, {"fermi_level": "the conduction band's bottom", "reaction": "Ga_Al(0) + v_Al(-3) → Ga_Al–v_Al(-3)", "binding_eV": {"HSE06": 0.13}}], "between_neutral_defects_in_HSE06": {"binding_eV": {"HSE06": -0.17}, "with_their_carriers_in_the_crystal": []}}, "stable_charges_in_HSE06": [1, 0, -1, -2, -3], "charge_transition_levels": [{"transition": "(+1/0)", "above_valence_band_eV": {"HSE06": 0.34, "PBE0": 0.73}, "below_conduction_band_in_HSE06_eV": 6.22}, {"transition": "(0/-1)", "above_valence_band_eV": {"HSE06": 1.16, "PBE0": 1.55, "r2SCAN": 0.41, "r2SCAN_in_the_large_cell": 0.38}, "below_conduction_band_in_HSE06_eV": 5.41}, {"transition": "(-1/-2)", "above_valence_band_eV": {"HSE06": 1.57, "PBE0": 1.96, "r2SCAN": 0.88, "r2SCAN_in_the_large_cell": 0.86}, "below_conduction_band_in_HSE06_eV": 5.0}, {"transition": "(-2/-3)", "above_valence_band_eV": {"HSE06": 2.41, "PBE0": 2.81, "r2SCAN": 1.6, "r2SCAN_in_the_large_cell": 1.68}, "below_conduction_band_in_HSE06_eV": 4.15}], "parts_alone": {"Ga_Al": {"stable_charges_in_HSE06": [0], "charge_transition_levels": [], "levels_at_or_just_beyond_an_edge_in_HSE06": [{"transition": "(0/-1)", "above_valence_band_eV": {"HSE06": 6.81, "PBE0": 7.21, "r2SCAN": 5.92, "r2SCAN_in_the_large_cell": 5.9}, "below_conduction_band_in_HSE06_eV": -0.24, "below_conduction_band_in_PBE0_eV": 0.11}]}, "v_Al": {"stable_charges_in_HSE06": [2, 1, 0, -1, -2, -3], "charge_transition_levels": [{"transition": "(+2/+1)", "above_valence_band_eV": {"HSE06": 0.08, "PBE0": 0.46}, "below_conduction_band_in_HSE06_eV": 6.49}, {"transition": "(+1/0)", "above_valence_band_eV": {"HSE06": 0.86, "PBE0": 1.25}, "below_conduction_band_in_HSE06_eV": 5.71}, {"transition": "(0/-1)", "above_valence_band_eV": {"HSE06": 1.17, "PBE0": 1.55, "r2SCAN": 0.45, "r2SCAN_in_the_large_cell": 0.44}, "below_conduction_band_in_HSE06_eV": 5.4}, {"transition": "(-1/-2)", "above_valence_band_eV": {"HSE06": 1.88, "PBE0": 2.29, "r2SCAN": 1.16, "r2SCAN_in_the_large_cell": 1.11}, "below_conduction_band_in_HSE06_eV": 4.69}, {"transition": "(-2/-3)", "above_valence_band_eV": {"HSE06": 2.4, "PBE0": 2.8, "r2SCAN": 1.58, "r2SCAN_in_the_large_cell": 1.7}, "below_conduction_band_in_HSE06_eV": 4.16}]}}, "states": [{"method": "HSE06", "charge": 2, "stable_for_fermi_levels_eV": null, "net_spin_μB": 5, "structure": "One Al lies between the sites, with 6 O at 1.81 to 1.99 Å. One Al lies between the sites, with 6 O at 1.78 to 1.96 Å. One Ga lies on a 4-fold site of Al, with 4 O at 1.82 to 1.89 Å. A 4-fold site of Al is empty, 1.67 Å from the Al, 4.32 Å from the Al and 4.39 Å from the Ga. A 4-fold site of Al is empty, 1.82 Å from the Al, 1.65 Å from the Al and 2.79 Å from the Ga. A 4-fold site of Al is empty, 4.45 Å from the Al, 1.84 Å from the Al and 4.52 Å from the Ga. Its largest moments, in μB, are 0.91 on O, 0.83 on O, 0.58 on O, 0.57 on O, 0.49 on O and 0.47 on O.", "energy_eV": {"HSE06": -2692.699}, "of_which_Kumagai_Oba_correction_eV": 0.466}, {"method": "HSE06", "charge": 1, "stable_for_fermi_levels_eV": [0.0, 0.34], "net_spin_μB": 4, "structure": "One Al lies between the sites, with 6 O at 1.82 to 2.00 Å. One Al lies between the sites, with 6 O at 1.79 to 1.99 Å. One Ga lies on a 4-fold site of Al, with 4 O at 1.83 to 1.87 Å. A 4-fold site of Al is empty, 1.71 Å from the Al, 4.36 Å from the Al and 4.40 Å from the Ga. A 4-fold site of Al is empty, 1.78 Å from the Al, 1.72 Å from the Al and 2.77 Å from the Ga. A 4-fold site of Al is empty, 4.42 Å from the Al, 1.78 Å from the Al and 4.49 Å from the Ga. Its largest moments, in μB, are 0.90 on O, 0.83 on O, 0.58 on O, 0.51 on O, 0.45 on O and 0.39 on O.", "energy_eV": {"HSE06": -2692.881}, "of_which_Kumagai_Oba_correction_eV": 0.066, "nearest_atoms": ["Al -0.37 -0.47 1.41", "Al 0.30 -0.50 -1.41", "Ga -0.98 2.32 -0.19", "O 0.05 0.80 0.00", "O 0.01 -1.78 0.00", "O 0.69 -1.79 -2.66", "O -0.64 -1.86 2.55", "O -0.64 0.95 2.53", "O -1.35 -0.45 -2.09", "O -2.34 2.45 1.02", "O -0.03 3.88 0.02", "O 0.81 -0.45 4.75", "O 2.06 -0.46 -0.68", "O -1.27 2.38 -2.04", "O 0.60 1.06 -2.61", "O -2.25 -0.45 1.14", "O 1.62 -0.46 1.50", "O 3.10 -0.45 -3.88"], "next_state_found": {"method": "HSE06", "higher_by_eV": {"HSE06": 0.04}, "net_spin_μB": 4, "structure": "One Al lies between the sites, with 6 O at 1.82 to 2.00 Å. One Al lies between the sites, with 6 O at 1.79 to 1.98 Å. One Ga lies on a 4-fold site of Al, with 4 O at 1.82 to 1.87 Å. A 4-fold site of Al is empty, 1.70 Å from the Al, 4.36 Å from the Al and 4.48 Å from the Ga. A 4-fold site of Al is empty, 1.79 Å from the Al, 1.71 Å from the Al and 2.79 Å from the Ga. A 4-fold site of Al is empty, 4.43 Å from the Al, 1.78 Å from the Al and 4.49 Å from the Ga. Its largest moments, in μB, are 0.91 on O, 0.82 on O, 0.58 on O, 0.55 on O, 0.40 on O and 0.39 on O."}}, {"method": "HSE06", "charge": 0, "stable_for_fermi_levels_eV": [0.34, 1.16], "net_spin_μB": 3, "structure": "One Al lies between the sites, with 6 O at 1.83 to 2.01 Å. One Al lies between the sites, with 6 O at 1.80 to 2.01 Å. One Ga lies on a 4-fold site of Al, with 4 O at 1.82 to 1.87 Å. A 4-fold site of Al is empty, 1.73 Å from the Al, 4.44 Å from the Al and 4.48 Å from the Ga. A 4-fold site of Al is empty, 1.75 Å from the Al, 1.81 Å from the Al and 2.77 Å from the Ga. A 4-fold site of Al is empty, 4.39 Å from the Al, 1.68 Å from the Al and 4.47 Å from the Ga. Its largest moments, in μB, are 0.90 on O, 0.82 on O, 0.58 on O and 0.39 on O.", "energy_eV": {"HSE06": -2692.536}, "of_which_Kumagai_Oba_correction_eV": 0, "nearest_atoms": ["Al -0.38 -0.47 1.41", "Al 0.35 -0.46 -1.45", "Ga -1.02 2.31 -0.25", "O 0.05 0.81 0.03", "O 0.02 -1.78 0.03", "O 0.68 -1.85 -2.62", "O 0.68 0.95 -2.62", "O -0.64 0.94 2.56", "O -0.63 -1.87 2.57", "O -1.35 -0.45 -2.04", "O -1.47 2.44 -2.01", "O 0.81 -0.46 4.78", "O -2.34 2.44 1.05", "O -0.04 3.87 0.05", "O 2.09 -0.47 -0.63", "O -2.26 -0.46 1.16", "O 1.63 -0.47 1.53", "O 3.10 -0.45 -3.85"], "next_state_found": {"method": "HSE06", "higher_by_eV": {"HSE06": 0.0}, "net_spin_μB": 1, "structure": "One Al lies between the sites, with 6 O at 1.83 to 2.01 Å. One Al lies between the sites, with 6 O at 1.80 to 2.01 Å. One Ga lies on a 4-fold site of Al, with 4 O at 1.82 to 1.87 Å. A 4-fold site of Al is empty, 1.74 Å from the Al, 4.44 Å from the Al and 4.48 Å from the Ga. A 4-fold site of Al is empty, 1.75 Å from the Al, 1.81 Å from the Al and 2.77 Å from the Ga. A 4-fold site of Al is empty, 4.39 Å from the Al, 1.68 Å from the Al and 4.47 Å from the Ga. Its largest moments, in μB, are 0.90 on O, -0.82 on O, 0.58 on O and 0.39 on O. With opposed moments it may be a broken-symmetry stand-in, in which case the true spin state and the gaps to other spins may differ."}}, {"method": "HSE06", "charge": -1, "stable_for_fermi_levels_eV": [1.16, 1.57], "net_spin_μB": 2, "structure": "One Al lies between the sites, with 6 O at 1.84 to 1.97 Å. One Al lies between the sites, with 6 O at 1.81 to 2.06 Å. One Ga lies on a 4-fold site of Al, with 4 O at 1.82 to 1.87 Å. A 4-fold site of Al is empty, 1.67 Å from the Al, 4.49 Å from the Al and 4.45 Å from the Ga. A 4-fold site of Al is empty, 1.82 Å from the Al, 1.91 Å from the Al and 2.74 Å from the Ga. A 4-fold site of Al is empty, 4.40 Å from the Al, 1.59 Å from the Al and 4.44 Å from the Ga. Its largest moments, in μB, are 0.90 on O and 0.82 on O.", "energy_eV": {"HSE06": -2691.373}, "of_which_Kumagai_Oba_correction_eV": 0.315, "nearest_atoms": ["Al -0.33 -0.47 1.45", "Al 0.41 -0.45 -1.50", "Ga -1.03 2.29 -0.25", "O 0.02 0.80 0.03", "O 0.00 -1.77 0.04", "O 2.07 -0.46 -0.79", "O 0.63 -1.87 -2.67", "O -0.68 0.94 2.58", "O -0.68 -1.87 2.59", "O 0.63 0.98 -2.67", "O -1.51 2.45 -2.00", "O -1.35 -0.44 -2.05", "O 1.59 -0.46 1.65", "O -2.37 2.45 1.05", "O 0.79 -0.46 4.80", "O -0.07 3.86 0.05", "O -2.28 -0.46 1.17", "O 3.08 -0.45 -3.85"], "next_state_found": {"method": "HSE06", "higher_by_eV": {"HSE06": 0.02}, "net_spin_μB": 2, "structure": "One Al lies between the sites, with 6 O at 1.84 to 2.01 Å. One Al lies between the sites, with 6 O at 1.81 to 2.02 Å. One Ga lies on a 4-fold site of Al, with 4 O at 1.82 to 1.87 Å. A 4-fold site of Al is empty, 1.74 Å from the Al, 4.46 Å from the Al and 4.48 Å from the Ga. A 4-fold site of Al is empty, 1.75 Å from the Al, 1.83 Å from the Al and 2.76 Å from the Ga. A 4-fold site of Al is empty, 4.39 Å from the Al, 1.67 Å from the Al and 4.46 Å from the Ga. Its largest moments, in μB, are 0.90 on O, 0.60 on O and 0.36 on O."}}, {"method": "HSE06", "charge": -2, "stable_for_fermi_levels_eV": [1.57, 2.41], "net_spin_μB": 1, "structure": "One Al lies between the sites, with 6 O at 1.84 to 1.97 Å. One Al lies between the sites, with 6 O at 1.81 to 2.09 Å. One Ga lies on a 4-fold site of Al, with 4 O at 1.82 to 1.87 Å. A 4-fold site of Al is empty, 1.67 Å from the Al, 4.51 Å from the Al and 4.45 Å from the Ga. A 4-fold site of Al is empty, 1.81 Å from the Al, 1.93 Å from the Al and 2.74 Å from the Ga. A 4-fold site of Al is empty, 4.39 Å from the Al, 1.57 Å from the Al and 4.43 Å from the Ga. Its largest moments, in μB, are 0.90 on O.", "energy_eV": {"HSE06": -2689.805}, "of_which_Kumagai_Oba_correction_eV": 0.944, "nearest_atoms": ["Al -0.33 -0.47 1.45", "Al 0.42 -0.45 -1.51", "Ga -1.04 2.28 -0.25", "O 0.02 0.80 0.04", "O -0.01 -1.78 0.05", "O 2.07 -0.47 -0.77", "O -0.68 0.94 2.58", "O -0.68 -1.88 2.59", "O 0.60 -1.89 -2.65", "O 0.60 1.00 -2.65", "O -1.53 2.46 -1.99", "O -1.35 -0.44 -2.04", "O 1.59 -0.46 1.66", "O -2.36 2.45 1.04", "O -0.07 3.86 0.05", "O 0.79 -0.46 4.81", "O -2.28 -0.46 1.17", "O 3.06 -0.45 -3.85"], "next_state_found": {"method": "HSE06", "higher_by_eV": {"HSE06": 0.43}, "net_spin_μB": 1, "structure": "One Al lies between the sites, with 6 O at 1.80 to 2.09 Å. One Ga lies between the sites, with 6 O at 1.89 to 2.03 Å. A 4-fold site of Al is empty, 4.52 Å from the Al and 1.65 Å from the Ga. A 4-fold site of Al is empty, 1.94 Å from the Al and 1.83 Å from the Ga. A 4-fold site of Al is empty, 1.55 Å from the Al and 4.41 Å from the Ga. Those two atoms are 3.09 Å apart. Its largest moments, in μB, are 0.90 on O."}}, {"method": "HSE06", "charge": -3, "stable_for_fermi_levels_eV": [2.41, 6.57], "net_spin_μB": 0, "structure": "One Al lies between the sites, with 6 O at 1.83 to 1.98 Å. One Al lies between the sites, with 6 O at 1.81 to 2.07 Å. One Ga lies on a 4-fold site of Al, with 4 O at 1.82 to 1.87 Å. A 4-fold site of Al is empty, 1.66 Å from the Al, 4.51 Å from the Al and 4.45 Å from the Ga. A 4-fold site of Al is empty, 1.82 Å from the Al, 1.93 Å from the Al and 2.73 Å from the Ga. A 4-fold site of Al is empty, 4.40 Å from the Al, 1.57 Å from the Al and 4.44 Å from the Ga.", "energy_eV": {"HSE06": -2687.39}, "of_which_Kumagai_Oba_correction_eV": 1.721, "nearest_atoms": ["Al 0.33 -0.46 -1.46", "Al -0.42 -0.47 1.51", "Ga 1.04 2.28 0.25", "O -0.02 0.80 -0.03", "O 0.00 -1.77 -0.04", "O -2.07 -0.47 0.77", "O -0.61 0.98 2.65", "O 0.70 -1.87 -2.55", "O -0.61 -1.90 2.66", "O 0.69 0.99 -2.54", "O 1.53 2.44 1.99", "O 1.35 -0.46 2.04", "O -1.59 -0.46 -1.65", "O 2.37 2.47 -1.04", "O 0.07 3.85 -0.07", "O 2.29 -0.45 -1.16", "O -0.84 -0.45 -4.83", "O -3.08 -0.45 3.85"], "next_state_found": {"method": "HSE06", "higher_by_eV": {"HSE06": 0.25}, "net_spin_μB": 0, "structure": "One Al lies between the sites, with 6 O at 1.86 to 1.94 Å. One Ga lies on a 4-fold site of Al, with 4 O at 1.78 to 1.89 Å. A 4-fold site of Al is empty, 1.77 Å from the Al and 2.72 Å from the Ga. A 4-fold site of Al is empty, 1.73 Å from the Al and 4.42 Å from the Ga. The two empty sites are 3.49 Å apart. Those two atoms are 3.25 Å apart."}}, {"method": "HSE06", "charge": -4, "stable_for_fermi_levels_eV": null, "net_spin_μB": 1, "structure": "One Al lies between the sites, with 6 O at 1.82 to 2.05 Å. One Ga lies between the sites, with 4 O at 1.88 to 1.93 Å. One Al lies between the sites, with 6 O at 1.86 to 1.93 Å. A 4-fold site of Al is empty, 4.49 Å from the Al, 1.87 Å from the Ga and 1.75 Å from the Al. A 6-fold site of Al is empty, 4.90 Å from the Al, 1.72 Å from the Ga and 3.96 Å from the Al. A 4-fold site of Al is empty, 1.92 Å from the Al, 4.86 Å from the Ga and 1.74 Å from the Al. A 4-fold site of Al is empty, 1.58 Å from the Al, 5.95 Å from the Ga and 4.38 Å from the Al. Its largest moments, in μB, are 0.24 on Ga, 0.11 on O and 0.11 on O.", "energy_eV": {"HSE06": -2680.082}, "of_which_Kumagai_Oba_correction_eV": 2.971}, {"method": "HSE06", "charge": -5, "stable_for_fermi_levels_eV": null, "net_spin_μB": 0, "structure": "One Al lies between the sites, with 6 O at 1.82 to 2.04 Å. One Ga lies between the sites, with 4 O at 1.94 to 2.09 Å and 2 Al at 2.46 to 2.47 Å. One Al lies between the sites, with 6 O at 1.86 to 1.94 Å. A 4-fold site of Al is empty, 4.47 Å from the Al, 1.93 Å from the Ga and 1.72 Å from the Al. A 6-fold site of Al is empty, 4.89 Å from the Al, 1.75 Å from the Ga and 3.93 Å from the Al. A 4-fold site of Al is empty, 1.91 Å from the Al, 4.95 Å from the Ga and 1.77 Å from the Al. A 4-fold site of Al is empty, 1.59 Å from the Al, 6.05 Å from the Ga and 4.39 Å from the Al.", "energy_eV": {"HSE06": -2673.43}, "of_which_Kumagai_Oba_correction_eV": 4.406}], "search": {"charges_tried": [-5, -4, -3, -2, -1, 0, 1, 2], "r2SCAN_relaxations_in_the_small_cell": 478, "r2SCAN_relaxations_in_the_main_cell": 59, "HSE06_relaxations": 38}, "host_crystal": {"lattice": "relaxed in r²SCAN", "primitive_cell_Å": ["0.0000 2.9092 0.0000", "-1.3529 0.0000 5.4543", "5.9033 -1.4546 -0.0127"], "atoms_Å": ["Al 0.6674 0.0000 1.6106", "Al 3.8830 1.4546 3.8310", "Al 3.7904 0.0000 0.9883", "Al 0.7599 1.4546 4.4533", "O 1.0732 0.0000 3.3170", "O 3.4771 1.4546 2.1246", "O 1.9574 0.0000 0.3608", "O 2.5929 1.4546 5.0808", "O 4.8216 0.0000 4.1177", "O -0.2713 1.4546 1.3239"], "static_permittivity_in_r2SCAN_xx_yy_zz": [8.1, 8.5, 8.4], "supercells": {"small": {"atoms": 100, "nearest_image_Å": 10.2}, "main": {"atoms": 190, "nearest_image_Å": 12.9, "matrix": [[4, -1, 0], [1, -1, -2], [3, 2, 1]], "k_point": [0.188, 0.353, 0.25]}, "large": {"atoms": 380, "nearest_image_Å": 16.2}}}, "notes_on_the_results": {"notes_with_values_in_HSE06_unless_they_name_another_method": ["Ga_Al–v_Al(0) has another spin within 0.1 eV, so its spin is undecided.", "Ga_Al–v_Al(-3) fits a point charge poorly, so its correction may be off by 0.2 eV, by a rough estimate.", "v_Al(+2) is metastable: in r²SCAN the same atoms are 0.39 eV lower as another defect, which isn't counted and wasn't itself searched. There: One O lies 0.40 Å from a 4-fold site of Al, with 2 O at 1.38 to 1.43 Å. A 3-fold site of O is empty, 1.81 Å from the O. Of the host's other atoms, these have drawn together: Al–O from 3.21 to 2.02 Å. Its largest moments, in μB, are 0.37 on O, 0.29 on O and 0.16 on O.", "v_Al(+2) has another spin within 0.1 eV, so its spin is undecided.", "v_Al(+2) has more bonds between the host's anions than at -3, so its further holes may be held by the rearranged host as much as by the defect.", "v_Al(+1) has more bonds between the host's anions than at -3, so its further holes may be held by the rearranged host as much as by the defect.", "v_Al(0) has another spin within 0.1 eV, so its spin is undecided.", "v_Al(-3) fits a point charge poorly, so its correction may be off by 0.2 eV, by a rough estimate.", "v_Al(+2) has a state in which atoms of the host have joined or left their sites to take the further holes, which isn't counted. It would lie under the less positive charges for a Fermi level below 0.49 eV. The state that is given lies 0.40 eV above it."]}, "run_times": ["search of many r²SCAN relaxations, four at a time, in the small cell, 12 runs (99 to 100 atoms): 742 to 2,860 s each on 16 vCPUs (AMD EPYC, Intel Xeon).", "r²SCAN relaxation, in the main cell, 60 runs: 33 to 242 s each on 8 vCPUs (AMD EPYC, Intel Xeon).", "HSE06 band edges, in the primitive cell (10 atoms): 11 s on 32 vCPUs (AMD EPYC).", "r²SCAN band edges, in the primitive cell, 2 runs (10 atoms): 6 to 38 s each on 32 vCPUs (AMD EPYC).", "HSE06 relaxation, in the main cell, 39 runs: 5 to 18 s each on one H100.", "r²SCAN relaxation, in the large cell, 6 runs: 4 to 9 s each on one H100.", "PBE0 relaxation, in the main cell, 7 runs: 5 to 9 s each on one H100.", "PBE0 band edges, in the primitive cell (10 atoms): 12 s on 32 vCPUs (AMD EPYC)."]}